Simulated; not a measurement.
{"formula": "Ge2Ta2O8(SO4)", "space_group": "Cc", "property": "electronic permittivity and Born charges", "method": {"name": "HSE06 perturbation theory, with the ions held, on the structure from r²SCAN", "program": "dft", "known_error": "In our tests of HSE06 on 19 crystals without moments, the electronic permittivity was typically 2% from the measured one, and at worst 35% too low."}, "notes": ["The indices and the reflectance, at normal incidence, hold well below the gap and above the vibrations, and the polarisability is by Clausius and Mossotti's relation. A single permittivity is a mean over directions, and the single index and the reflectance follow from the mean electronic permittivity. The principal indices are listed lowest first, and the birefringence is their spread.", "Tensors have x along a and y in the plane of a and b, and a Born tensor is that of the atom at its site's listed position, with a row for each direction of the field. An element's sites are numbered in the structure's order.", "The structure's stability wasn't tested in HSE06.", "The values leave out spin–orbit coupling.", "The remaining notes are on the crystal's structure and ground state.", "In a wide-gap oxide of Ti, V, Nb, Ta, Mo or W, the gap in r²SCAN is typically 0 to 15% below the measured edge of absorption, by our tests.", "With spin–orbit coupling a gap in r²SCAN is usually too narrow, so it needn't be nearer the real one than the gap without."], "caution": "The crystal's structure or ground state is in some doubt; see the notes after the results.", "structure": {"cell": {"a": 15.599, "b": 8.957, "c": 9.35, "beta": 126.04}, "sites": [["Ge", "4a", 0, 0.0316, 0], ["Ge", "4a", 0.1438, 0.3919, 0.517], ["Ta", "4a", 0.1202, 0.2514, 0.841], ["Ta", "4a", 0.3889, 0.2609, 0.6722], ["S", "4a", 0.3609, 0.1065, 0.0084], ["O", "4a", 0.0221, 0.3272, 0.3392], ["O", "4a", 0.0769, 0.0875, 0.6758], ["O", "4a", 0.0759, 0.14, 0.963], ["O", "4a", 0.1537, 0.3694, 0.7096], ["O", "4a", 0.1509, 0.4189, 0.9887], ["O", "4a", 0.2383, 0.2861, 0.5216], ["O", "4a", 0.2721, 0.1789, 1.0027], ["O", "4a", 0.3541, 0.0544, 0.5296], ["O", "4a", 0.3494, 0.1347, 0.8448], ["O", "4a", 0.4093, 0.428, 0.8103], ["O", "4a", 0.4223, 0.3532, 0.5327], ["O", "4a", 0.4591, 0.1689, 0.1651]], "relaxed_in": "r²SCAN", "starting_structure": "a guess, made by putting other elements into another crystal's structure, and relaxing or resizing it with learned potentials"}, "values": {"electronic_permittivity": 2.92, "refractive_index": 1.71, "principal_refractive_indices": [1.683, 1.718, 1.723], "birefringence": 0.04, "reflectance_below_the_gap": 0.068, "electronic_polarisability_Å3_per_formula_unit": 24.6, "electronic_permittivity_tensor": [[2.95, 0, -0.04], [0, 2.95, 0], [-0.04, 0, 2.85]], "born_charges_e": [{"site": "Ge1", "mean": 4.17, "tensor": [[4.06, -0.02, -0.6], [0.19, 4.46, -0.1], [-1.02, -0.04, 3.98]]}, {"site": "Ge2", "mean": 4.17, "tensor": [[4.46, 0.1, -0.03], [0.64, 4.14, -0.38], [0.61, -1.14, 3.92]]}, {"site": "Ta1", "mean": 6.68, "tensor": [[6.6, 0.45, -0.33], [0.05, 6.98, 0.42], [-0.67, 0.05, 6.45]]}, {"site": "Ta2", "mean": 6.16, "tensor": [[6.39, -0.11, 0.38], [-0.54, 5.96, -0.26], [0.05, 0.16, 6.12]]}, {"site": "S", "mean": 4.39, "tensor": [[4.68, 0.03, 0.2], [0.12, 4.53, -0.18], [0.82, -0.97, 3.95]]}, {"site": "O1", "mean": -2.25, "tensor": [[-2.26, -0.85, -1.37], [-0.96, -1.78, -0.96], [-1.32, -0.75, -2.72]]}, {"site": "O2", "mean": -2.22, "tensor": [[-1.17, 0.11, 0.14], [0.12, -2.85, -1.61], [0.15, -1.5, -2.63]]}, {"site": "O3", "mean": -2.38, "tensor": [[-3.08, -1.45, 1.05], [-1.59, -2.3, 0.82], [1.3, 0.89, -1.75]]}, {"site": "O4", "mean": -2.23, "tensor": [[-2.55, -0.92, 1.29], [-0.83, -1.7, 0.84], [1.14, 0.95, -2.44]]}, {"site": "O5", "mean": -2.4, "tensor": [[-1.28, 0.62, 0.28], [0.65, -3.99, -1.51], [0.24, -1.63, -1.94]]}, {"site": "O6", "mean": -2.28, "tensor": [[-3.68, 0.8, -1.26], [0.64, -1.35, 0.3], [-1.41, 0.43, -1.82]]}, {"site": "O7", "mean": -2.04, "tensor": [[-3.36, 1.07, -0.92], [1.07, -1.37, 0.42], [-1.28, 0.66, -1.4]]}, {"site": "O8", "mean": -1.96, "tensor": [[-0.99, 0.34, 0.07], [0.47, -3.64, -0.89], [0.06, -1.24, -1.26]]}, {"site": "O9", "mean": -1.63, "tensor": [[-1.76, -0.43, 1.02], [-0.48, -1.15, 0.61], [0.73, 0.52, -1.98]]}, {"site": "O10", "mean": -2.08, "tensor": [[-1.16, 0.19, 0.22], [0.16, -2.61, -1.32], [0.26, -1.42, -2.48]]}, {"site": "O11", "mean": -2.25, "tensor": [[-2.98, -1.38, 1.21], [-1.32, -2.0, 0.7], [1.46, 0.83, -1.76]]}, {"site": "O12", "mean": -1.83, "tensor": [[-1.95, -0.69, -1.33], [-0.62, -1.3, -0.7], [-1.11, -0.57, -2.25]]}]}, "ground_state": {"method": "r²SCAN", "program": "dft", "energy_above_hull_meV_per_atom": 5, "magnetic_order": "none"}, "notes_on_the_results": {"notes": ["The remaining notes are on the crystal's structure and ground state.", "The ground state's band edges weren't searched for again with spin–orbit coupling, so its gap with that may be too wide."]}, "run_times": {"this_property": ["HSE06 single point (34 atoms, 9 k-points): 43 s on 16 vCPUs (Intel Xeon).", "HSE06 DFPT permittivity and Born charges with their ground state (34 atoms, 9 k-points, further k-points of its own for the field's response): 2.5 min on 32 vCPUs (Intel Xeon).", "Together these used 93 vCPU-minutes."]}}